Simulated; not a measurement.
{"formula": "Y6ScIn", "space_group": "P4/mmm", "property": "magnetic moments under pressure", "method": {"name": "r²SCAN, from cells of slightly less and more volume with the shape and atoms relaxed, at 0 K", "program": "dft", "known_error": "In our tests of r²SCAN on three strongly magnetic metals, the net moment's fall with pressure was within 12% of the measured one in two of them, but three times too small in YFe₂, and in 29 crystals whose d ln m/d ln V was 1 or more, another meta-GGA found no magnetic order in half, and typically differed by a factor of two in the rest."}, "notes": ["The remaining notes are on the crystal's structure and ground state.", "r²SCAN can give a metal moments that are too large, or that the real one lacks, and can choose the wrong order."], "structure": {"cell": {"a": 4.927, "c": 9.937}, "sites": [["Y", "1a", 0, 0, 0], ["Y", "1b", 0, 0, 0.5], ["Y", "4i", 0, 0.5, 0.2532], ["Sc", "1c", 0.5, 0.5, 0], ["In", "1d", 0.5, 0.5, 0.5]], "relaxed_in": "r²SCAN", "starting_structure": "a calculated one from the Alexandria database"}, "values": {"log_moment_slope_with_log_volume": 0.74, "hydrostatic_bulk_modulus_GPa": 45.8}, "ground_state": {"method": "r²SCAN", "program": "dft", "energy_above_hull_meV_per_atom": 64, "magnetic_order": "antiferromagnetic"}, "notes_on_the_results": {"notes": ["With 2% less and more volume (steps of 0.02 in ln V), and the shape and atoms relaxed, in the same magnetic order, the pressure changes by +0.95 and −0.89 GPa, which is a bulk modulus of 45.8 GPa. Each 1% of volume changes a by 0.34% and c by 0.32%.", "The integral of the spin density's size, which is 0.46 μB per atom, changes by −1.48% when squeezed and by +1.47% when stretched, so d ln m/d ln V is 0.74."]}, "run_times": {"this_property": ["r²SCAN relaxation in a fixed cell, 5 runs (16 atoms, 200 k-points, spin-polarised, 1 step): 35 to 53 s each on 16 vCPUs (AMD EPYC), summing to 3.6 min."]}}